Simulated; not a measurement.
{"formula": "MgCd3Br8", "space_group": "R-3m", "property": "effective masses", "method": {"name": "r²SCAN+rVV10 without spin–orbit coupling or phonons, as the bare bands' conductivity masses, averaged over each edge's carriers at 300 K", "program": "The DFT code and BoltzTraP2 26.3.1", "known_error": "In our tests against HSE06 with spin–orbit coupling, r²SCAN's mean masses were 8% off for the electrons of 12 semiconductors and 13% off for the holes of nine, which were mostly too light."}, "notes": ["A carrier's mass is the harmonic mean over directions.", "The distance to the next band is the least at one k-point, among the states within 0.1 eV of the edge.", "Coordinates of k are in the reciprocal axes of the conventional cell.", "The remaining notes are on the crystal's structure and ground state.", "The gap of a halide in r²SCAN+rVV10 is typically 25 to 35% too narrow, by our tests."], "caution": "Some of these results are doubtful; see the notes after them.", "values": {"electron_mass_mₑ": 0.31, "electron_masses_by_direction_mₑ": {"in the ab plane": 0.3, "along c": 0.34}, "electron_density_of_states_mass_mₑ": 0.31, "effective_density_of_conduction_states_at_300_K_per_cm3": 4.2e+18, "conduction_bottom_at": "Γ", "distance_to_the_next_conduction_band_eV": 0.32, "hole_mass_mₑ": 2.7, "hole_masses_by_direction_mₑ": {"in the ab plane": 3.5, "along c": 1.8}, "hole_density_of_states_mass_mₑ": 11, "effective_density_of_valence_states_at_300_K_per_cm3": 9.6e+20, "valence_top_at": "near k = (0.39, 0.33, 0.06)", "distance_to_the_next_valence_band_eV": 0.0}, "structure": {"cell": {"a": 7.894, "c": 18.882}, "sites": [["Mg", "3a", 0, 0, 0], ["Cd", "9e", 0.5, 0, 0], ["Br", "6c", 0, 0, 0.2502], ["Br", "18h", 0.1617, 0.8383, 0.0817]], "relaxed_in": "r²SCAN+rVV10", "starting_structure": "a calculated one from the Alexandria database"}, "ground_state": {"method": "r²SCAN+rVV10", "program": "dft", "energy_above_hull_meV_per_atom": 5, "magnetic_order": "none"}, "notes_on_the_results": {"notes": ["With spin–orbit coupling the valence top is at Γ, so the holes' masses may differ from these.", "A check of the slopes at some points suggests that the interpolation makes the holes about 11% too heavy.", "The remaining notes are on the crystal's structure and ground state.", "The crystal's relaxation began in space group C2/m with 12 atoms in the primitive cell, and ended within 0.03 Å of the higher symmetry of space group R-3m."]}, "run_times": {"this_property": ["r²SCAN+rVV10 single point with band energies, 6 runs (12 atoms, 3×3×3 k-mesh): from 9 s (bands at 50 k-points) to 28 s (bands at 320 k-points) on 16 vCPUs (Intel Xeon), summing to 1.8 min.", "r²SCAN+rVV10 single point with band energies (12 atoms, 3×3×3 k-mesh, bands at 1 k-point): 11 s on 4 vCPUs (Intel Xeon).", "BoltzTraP2, band interpolation and Boltzmann transport (12 atoms, 12 bands, 680 irreducible k-points): 35 s on 4 vCPUs (AMD EPYC).", "Together these used 32 vCPU-minutes."]}}